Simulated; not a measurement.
{"formula": "BaCoAl4", "space_group": "Pmma", "property": "electric field gradients and quadrupole couplings", "method": {"name": "r²SCAN", "program": "dft", "known_error": "In our tests on 74 crystals, 83 quadrupole couplings of various elements lay typically 10% from the measured ones, and within 25% four times in five, though small ones can be far off."}, "notes": ["The gradients are for atoms at rest. Vzz is the tensor's principal value of largest size. A coupling is the size of eQVzz/h, for the isotope's tabulated quadrupole moment Q (Stone, IAEA, INDC(NDS)-0833, 2021). A site's number counts its element's sites in the structure's order.", "The remaining notes are on the crystal's structure and ground state.", "r²SCAN puts the magnetic metals Cr, Fe and Co too low in energy beside many of their compounds, so one that has been made can seem unstable, most of all where that element is among its competing phases."], "caution": "Some of these results are doubtful; see the notes after them.", "values": {"sites": {"Ba": {"Vzz_1e21_V_per_m2": -8.02, "asymmetry": 0.31, "isotope": "137Ba", "quadrupole_coupling_size_MHz": 45.8, "highest_NQR_line_MHz": 23.3}, "Co": {"Vzz_1e21_V_per_m2": 2.08, "asymmetry": 0.4, "isotope": "59Co", "quadrupole_coupling_size_MHz": 21.1, "highest_NQR_line_MHz": 4.44}, "Al1": {"Vzz_1e21_V_per_m2": -5.36, "asymmetry": 0.34, "Vzz_axis": "towards a neighbouring Co", "isotope": "27Al", "quadrupole_coupling_size_MHz": 19.0, "highest_NQR_line_MHz": 5.57}, "Al2": {"Vzz_1e21_V_per_m2": 0.89, "asymmetry": 0.6, "Vzz_axis": "along a", "isotope": "27Al", "quadrupole_coupling_size_MHz": 3.17, "highest_NQR_line_MHz": 0.896}, "Al3": {"Vzz_1e21_V_per_m2": 2.24, "asymmetry": 0.7, "Vzz_axis": "at 82° to its shortest bond (to Co)", "isotope": "27Al", "quadrupole_coupling_size_MHz": 7.96, "highest_NQR_line_MHz": 2.21}}}, "structure": {"cell": {"a": 7.827, "b": 4.002, "c": 7.868}, "sites": [["Ba", "2e", 0.25, 0, 0.4096], ["Co", "2e", 0.25, 0, 0.8476], ["Al", "2a", 0, 0, 0], ["Al", "2f", 0.25, 0.5, 0.0564], ["Al", "4j", 0.0775, 0.5, 0.7616]], "relaxed_in": "r²SCAN", "starting_structure": "a calculated one from the Alexandria database"}, "ground_state": {"method": "r²SCAN", "program": "dft", "energy_above_hull_meV_per_atom": 60, "magnetic_order": "none"}, "notes_on_the_results": {"notes": ["By Löwdin's projections, Al1's p orbital along the axis of Vzz holds 0.86 electrons, and the two across it 0.65 each on average; Al2's p orbital along the axis of Vzz holds 0.70 electrons, and the two across it 0.75 each on average; Al3's p orbital along the axis of Vzz holds 0.66 electrons, and the two across it 0.76 each on average. These counts move charge from anions to cations, so they compare only between sites with like neighbours, and to about 0.03 electron. In our tests such counts followed large changes of a gradient, but not always those of about 10%.", "At Ba and Co, a coarser mesh of k-points may change the gradient by up to a quarter, or by 0.04 × 10²¹ V/m² where it is small."]}, "run_times": {"this_property": ["r²SCAN single point with electric field gradients (12 atoms, 784 k-points): 11 s on 16 vCPUs (AMD EPYC).", "r²SCAN single point with electric field gradients (12 atoms, 350 k-points): 22 s on 4 vCPUs (AMD EPYC).", "r²SCAN single point (12 atoms, 350 k-points): 26 s on 4 vCPUs (AMD EPYC).", "Together these used 6.1 vCPU-minutes."]}}